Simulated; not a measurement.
{"formula": "Sr2NiPd4Sb3", "space_group": "P-4m2", "property": "relaxed structure and formation energy", "method": {"name": "r²SCAN", "program": "dft", "known_error": "On magnetic metals in our tests, it missed measured formation enthalpies by 0.08 eV per atom and volumes by 2% on average. Its competing phases and elements may have used any of our builds. Put on one zero, their energies agreed within 0.13 meV per atom in nine of ten, but about one magnetic run in fifty ended in another state."}, "notes": ["A learned potential took the relaxation's first steps, and DFT finished it. No distortion of lower symmetry was looked for, except any that an order of spins or orbitals brings, so the crystal may be unstable against one.", "The values with spin–orbit coupling rest on a further run, with no atom moved and the spins started along c. All the others leave it out.", "The hull is built from a list of measured and predicted phases of these elements, in the same method. Most of those were relaxed by a learned potential and then loosely by DFT, which in a few left the potential's cell as it was.", "In our tests the cohesive energies of 22 transition metals missed by 0.4 eV per atom on average, and a compound carries its elements' errors in proportion.", "The states at the Fermi level are averaged over about 0.1 eV.", "A label such as Pd1 counts that element's sites, in the structure's order.", "Our list of phases has no other structure of this formula, so none was compared.", "r²SCAN can give a metal moments that are too large, or that the real one lacks, and can choose the wrong order."], "caution": "Some of these results are doubtful; see the notes after them.", "values": {"formation_energy_eV_per_atom": -0.69, "energy_above_hull_meV_per_atom": 75, "cohesive_energy_eV_per_atom": 3.92, "band_gap_eV": 0.0, "states_at_fermi_level_per_eV_per_atom": 0.51, "unenhanced_sommerfeld_coefficient_mJ_per_K2_per_mol_of_atoms": 1.2, "density_g_per_cm3": 7.72, "volume_Å3_per_atom": 22.04, "magnetic_order": "antiferromagnetic", "kind_of_order_is_decided_in_this_method": false, "net_moment_μB_per_formula_unit": 0.0, "formation_energy_with_spin_orbit_eV_per_atom": -0.686, "band_gap_with_spin_orbit_eV": 0.0, "states_at_fermi_level_with_spin_orbit_per_eV_per_atom": 0.51, "dimensions_of_bonding": 3, "is_polar": false, "nearest_neighbours_Å": {"Ni–Pd": 2.6, "Pd–Sb": 2.6, "Sr–Ni": 3.45}, "neighbours": {"Sr": "2 Ni at 3.45 Å, 6 Sb (2 at 3.45 and 4 at 3.48 Å) and 8 Pd (4 at 3.50 and 4 at 3.53 Å) [1 more Sb at 4.10 Å]", "Ni": "4 Pd at 2.60 Å, 4 Sb at 3.23 Å and 4 Sr at 3.45 Å", "Pd1 and Pd2": "4 Sb at 2.68 Å, 4 Pd at 3.23 Å and 4 Sr at 3.53 Å", "Pd3": "2 Ni at 2.60 Å, 3 Sb (2 at 2.60 and 1 at 2.64 Å) and 4 Sr at 3.50 Å", "Sb1": "4 Pd at 2.60 Å, 4 Ni at 3.23 Å and 4 Sr at 3.45 Å", "Sb2": "5 Pd (1 at 2.64 and 4 at 2.68 Å) and 4 Sr at 3.48 Å [1 more Sr at 4.10 Å]"}, "lowest_mixture_of_other_formulas": [{"formula": "SrPd3Sb2", "space_group": "C2/m", "share_of_atoms": 0.6, "formation_energy_eV_per_atom": -0.769, "structure_is_from": "Alexandria"}, {"formula": "SrPdSb", "space_group": "P-6m2", "share_of_atoms": 0.3, "formation_energy_eV_per_atom": -1.013, "structure_is_by_analogy": true}, {"formula": "Ni", "share_of_atoms": 0.1}], "energy_above_that_mixture_meV_per_atom": 75}, "structure": {"cell": {"a": 4.567, "c": 10.569}, "sites": [["Sr", "2g", 0, 0.5, 0.2452], ["Ni", "1a", 0, 0, 0], ["Pd", "1c", 0.5, 0.5, 0.5], ["Pd", "1d", 0, 0, 0.5], ["Pd", "2g", 0, 0.5, 0.8822], ["Sb", "1b", 0.5, 0.5, 0], ["Sb", "2g", 0, 0.5, 0.6328]], "relaxed_in": "r²SCAN", "before_relaxation": {"source": "a calculated one from the Alexandria database", "space_group": "P-4m2", "cell": {"a": 4.558, "c": 10.776}, "sites": [["Sr", "2g", 0, 0.5, 0.2422], ["Ni", "1a", 0, 0, 0], ["Pd", "1c", 0.5, 0.5, 0.5], ["Pd", "1d", 0, 0, 0.5], ["Pd", "2g", 0, 0.5, 0.8775], ["Sb", "1b", 0.5, 0.5, 0], ["Sb", "2g", 0, 0.5, 0.6327]]}}, "notes_on_the_results": {"notes": ["The formation energy is relative to fcc Sr (ferromagnetic in r²SCAN, unlike the real metal; the moments lower that metal by about 8 meV per Sr atom), ferromagnetic fcc Ni, fcc Pd (ferromagnetic in r²SCAN, unlike the real metal; the moments lower that metal by about 10 meV per Pd atom) and rhombohedral Sb.", "The magnetic order is undecided, since the lowest states are too close to rank with confidence."]}, "run_times": {"relaxation_and_ground_state": ["The learned potential PET-OMat, first guess at the structure, which DFT may not use (10 atoms): 12 s on 4 vCPUs (AMD EPYC).", "r²SCAN single point, 8 runs: from 32 s (10 atoms, 144 k-points, light settings) to 3.2 min (20 atoms, 72 k-points, spin-polarised, light settings) on 4 vCPUs (Intel Xeon), summing to 14 min.", "r²SCAN single point, 6 runs (spin-polarised): from 29 s (10 atoms, 512 k-points) to 3.2 min (40 atoms, 128 k-points) on 16 vCPUs, summing to 8.3 min.", "r²SCAN relaxation (10 atoms, 192 k-points, spin-polarised, 4 steps): 23 s on 16 vCPUs (AMD EPYC).", "r²SCAN single point with band energies (40 atoms, 128 k-points, bands at 84 k-points, spin-polarised): 6.4 min on 16 vCPUs (AMD EPYC).", "r²SCAN single point with density of states (40 atoms, 30 k-points, 240-point k-mesh for the density of states, spin-polarised): 12 min on 16 vCPUs (Intel Xeon).", "r²SCAN+SOC single point with density of states (40 atoms, 30 k-points, 240-point k-mesh for the density of states): 8.2 min on 16 vCPUs (AMD EPYC).", "Together these used 10 vCPU-hours."]}}